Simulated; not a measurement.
{"formula": "BaAu6Zn12", "space_group": "R-3m", "property": "optical response and colour of a metal", "method": {"name": "r²SCAN", "program": "dft", "known_error": "In our tests on 21 metals, its reflectance near 633 nm missed the measured one by 4 percentage points in the median, but by 19 to 28 in copper, TiN and AuAl₂, and in an earlier test by 38 in VN."}, "notes": ["The spectrum is that of independent particles, without local fields or spin–orbit coupling. The free electrons' damping isn't calculated, but taken as 0.1 eV. The transitions between bands are smeared by 0.1 eV, and their lifetimes, which would smooth peaks and dips, are left out.", "A reflectance is a flat surface's at normal incidence, and the colour is that of its mirror reflection in daylight. They and ε are means over polarisations. The film is free-standing and has that mean ε, and the sunlight is AM1.5G. The sphere is far smaller than the wavelength, and a value for a range is a mean over photon energy.", "r²SCAN puts the filled d bands of Au too high, so any transitions from them begin too low, in a true metal by some tenths of an eV.", "The lowest plasmon is taken as the first energy at which ε₁ rises through zero with an ε₂ under 2, or under 5 if that zero is sharp. The strongest peak of energy loss can lie far higher. Over 8 eV ε₁ often grazes zero, so the plasmon can be many eV wide, and another zero could have counted. Its energy hasn't been tested against measurement."], "values": {"unscreened_plasma_energy_of_free_electrons_eV": 4.67, "least_unscreened_plasma_energy_over_polarisations_eV": 4.57, "polarisation_of_plasmon_and_onset": "none, as they are those of the mean ε", "lowest_plasmon_eV": 10.29, "interband_onset_eV": null, "reflectance_percent": {"450 nm": 67, "550 nm": 68, "633 nm": 68, "650 nm": 68}, "permittivity_at_633_nm": {"ε1": -13, "ε2": 24}, "interband_ε2": {"0.5 eV": 105, "0.75 eV": 57, "1 eV": 37, "1.25 eV": 32, "1.5 eV": 31, "2 eV": 23, "3 eV": 11, "5 eV": 3.9}, "plasmonic_quality_−ε1/ε2_at_633_nm": 0.54, "colour_CIELAB": {"L*": 86, "a*": -1, "b*": 1, "C*": 1}, "sunlight_absorbed_by_an_opaque_piece_percent": 29, "daylight_through_a_10_nm_film_percent": 19, "width_of_hyperbolic_range_eV": 0.0, "absorption_of_a_small_sphere_in_water_um2_per_um3": {"400 to 700 nm": 14, "700 to 1350 nm": 3.9}, "mean_interband_ε2_from_800_to_2500_nm": 47}, "structure": {"cell": {"a": 11.46, "c": 9.061}, "sites": [["Ba", "3a", 0, 0, 0], ["Au", "18h", 0.1398, 0.8602, 0.5861], ["Zn", "18g", 0.3887, 0, 0.5], ["Zn", "18h", 0.0955, 0.9045, 0.309]], "relaxed_in": "r²SCAN", "starting_structure": "a calculated one from the Alexandria database"}, "ground_state": {"method": "r²SCAN", "program": "dft", "energy_above_hull_meV_per_atom": 45, "magnetic_order": "none"}, "notes_on_the_results": {"notes": ["The free electrons' plasma energy is 4.67 eV (4.7 across c and 4.6 along c). With the transitions between bands, the lowest plasmon lies at 10.29 eV, where the mean ε₁ rises through zero and ε₂, with the free electrons' part, is 1.6.", "The mean ε₂ of the transitions between bands is already over 1 at 0.3 eV, the lowest energy that is looked at, so no onset is given. A clear window, in which it stays under 1 just above the plasmon, is looked for only where the plasmon lies under 5 eV.", "At 633 nm, depending on the polarisation, it reflects 66% across c and 73% along c, a contrast of 7 points.", "The absorption of a small sphere of it in water has no strong, clear peak between 0.5 and 5 eV, but rises to 134 μm² per μm³ by 5 eV. The sphere's plasmon needs ε₁ near −3.5 and a small ε₂."]}, "run_times": {"this_property": ["r²SCAN single point with independent-particle optics (19 atoms, 176 k-points, 242 bands, k·p interpolation between the k-points): 6.2 min on 4 vCPUs (Intel Xeon)."]}}